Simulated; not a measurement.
{"formula": "BaCaPt2Sn4", "space_group": "Amm2", "property": "plasma frequency and Fermi velocity", "method": {"name": "r²SCAN", "program": "The DFT code and BoltzTraP2 26.3.1", "known_error": "In our tests on 28 metals, its plasma frequencies missed the measured ones by 13% in the median and were mostly too high, most of all in the magnets Fe and FeSn, at 1.7 and 2.6 times the measured."}, "notes": ["BoltzTraP2 interpolated the bands from 1224 irreducible k-points. The sums over the Fermi surface are at 300 K, without spin–orbit coupling. The plasma frequency is Drude's, unscreened. All electrons are taken to have one mean free path λ, which isn't calculated. Correlations that make electrons heavier are left out."], "structure": {"cell": {"a": 7.636, "b": 4.419, "c": 12.102}, "sites": [["Ba", "2a", 0, 0, 0], ["Ca", "2b", 0.5, 0, 0.1226], ["Pt", "2a", 0, 0, 0.2701], ["Pt", "2b", 0.5, 0, 0.8522], ["Sn", "4c", 0.2077, 0, 0.7131], ["Sn", "4c", 0.3013, 0, 0.403]], "relaxed_in": "r²SCAN", "starting_structure": "a calculated one from the Open Quantum Materials Database"}, "values": {"plasma_frequency_eV": 4.15, "rms_fermi_velocity_1e5_m_per_s": 7.01, "resistivity_times_mean_free_path_1e-16_ohm_m2": 21.0, "lowest_plasma_frequency_eV": 3.82, "highest_plasma_frequency_eV": 4.35, "resistivity_times_mean_free_path_along_best_axis_1e-16_ohm_m2": 17.7, "resistivity_times_mean_free_path_along_worst_axis_1e-16_ohm_m2": 24.3}, "ground_state": {"method": "r²SCAN", "program": "dft", "energy_above_hull_meV_per_atom": 78, "magnetic_order": "none"}, "notes_on_the_results": {"notes": ["The plasma frequency is 4.35 eV along a, 4.24 along b and 3.82 along c, with a root mean square of 4.15. On their own k-mesh, these sums have 0.34 states per eV and atom at the Fermi level.", "The resistivity times λ is 17.7 × 10⁻¹⁶ Ω m² along a, 22.1 along b and 24.3 along c, with a harmonic mean of 21.0."]}, "run_times": {"this_property": ["r²SCAN single point with band energies (8 atoms, 240 k-points, bands at 83 k-points): 36 s on 4 vCPUs (Intel Xeon).", "r²SCAN single point with band energies, 6 runs (8 atoms, 240 k-points): from 24 s (bands at 192 k-points) to 41 s (bands at 1,224 k-points) on 16 vCPUs, summing to 3.1 min.", "BoltzTraP2, band interpolation and Boltzmann transport, 4 runs (8 atoms, 5 bands): from 6 s (83 irreducible k-points) to 14 s (1,224 irreducible k-points) on 4 vCPUs (AMD EPYC), summing to 33 s.", "Together these used 55 vCPU-minutes."]}}